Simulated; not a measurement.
{"formula": "La6RuPt3", "space_group": "P2_1/c", "property": "orbital make-up of the electronic states", "method": {"name": "r²SCAN, with Löwdin's projections of the states", "program": "our DFT code", "known_error": "In our tests on 61 crystals, our DFT code and VASP agreed within 0.05 eV on a centre and 1 point on a share nine times in ten, but another choice of orbitals often changes a share by 10 to 60% of itself, and typically moves a centre by 0.1 eV, or by 0.3 for an early metal's d and 0.7 for a metal's p."}, "notes": ["Our DFT code projects the states on free atoms' orbitals, made orthogonal by Löwdin's method, and our own script averages over energy, so counts and shares are approximate.", "A shell's centre is the mean energy of the middle 80% of its filled states, over all its element's atoms, and its marks are the means around their 10% and 90% points. Its count includes its share of the bonds, so a formally empty shell has one too.", "Energies are from the Fermi level, and states are counted down to −12 eV, or −17 for La 5d. A shell may have gaps between its marks, so its centre is a mean and needn't be a level. Weight in a distant band can pull a mark far out, and the centre too.", "Densities of states are of both spins, and are converged to about 5%, except beside narrow peaks and in dips. Those at the Fermi level are averaged over about 0.1 eV, so beside a steep edge they take in its tail.", "The rest of the states lies in shells that aren't named, such as most elements' outer s, or in no orbital, as between the atoms. Most metals' empty p shells aren't projected on, so their neighbours' counts and shares take in part of that weight.", "The d shell of La is wide enough to take in part of the neighbours' states, so its weight in the filled states and at the Fermi level can be too high.", "The f shell of La is empty in the free atom, so its count is mixed in from other states, and its weight in the filled states and at the Fermi level depends much on the projection.", "These states are calculated without spin–orbit coupling, which would split Pt 5d."], "values": {"filled_shells": {"La 5d": {"electrons_per_atom": 2.0, "centre_eV": -2.17, "lower_mark_eV": -4.0, "upper_mark_eV": -0.3}, "La 4f": {"electrons_per_atom": 0.2, "centre_eV": -2.23, "lower_mark_eV": -3.8, "upper_mark_eV": -0.3}, "Ru 4d": {"electrons_per_atom": 7.4, "centre_eV": -2.1, "lower_mark_eV": -2.7, "upper_mark_eV": -1.6}, "Pt 5d": {"electrons_per_atom": 8.9, "centre_eV": -3.52, "lower_mark_eV": -4.1, "upper_mark_eV": -2.9}}, "states_at_the_fermi_level_per_eV_per_atom": 0.61, "mean_states_per_eV_per_atom_in_ranges_from_the_fermi_level": {"−1.5 to 0 eV": 0.56, "−0.3 to 0 eV": 0.66, "0 to 0.3 eV": 0.84, "0 to 1.5 eV": 1.21}, "shares_at_the_fermi_level_percent": {"La 5d": 67, "La 4f": 6, "Pt 5d": 4, "Ru 4d": 3, "the rest": 20}, "states_at_the_fermi_level_per_eV_per_atom_of_its_element": {"La 5d": 0.69, "La 4f": 0.063, "Ru 4d": 0.18, "Pt 5d": 0.081}}, "structure": {"cell": {"a": 7.116, "b": 7.738, "c": 12.838, "beta": 122.75}, "sites": [["La", "4e", 0.0838, 0.0671, 0.244], ["La", "4e", 0.2554, 0.6885, 0.0817], ["La", "4e", 0.3862, 0.177, 0.0748], ["Ru", "2a", 0, 0, 0], ["Pt", "2d", 0.5, 0, 0.5], ["Pt", "4e", 0.3004, 0.101, 0.7551]], "relaxed_in": "r²SCAN", "starting_structure": "a calculated one from the Alexandria database"}, "ground_state": {"method": "r²SCAN", "program": "our DFT code", "energy_above_hull_meV_per_atom": 37, "magnetic_order": "none"}, "notes_on_the_results": {"notes": ["Within 1.5 eV of the Fermi level the density of states, per eV and atom and averaged over about 0.1 eV, is highest (1.63) at +1.45 eV. Within 1.5 eV of the Fermi level it is lowest (0.26) at −1.35 eV."]}, "run_times": {"this_property": ["Our DFT code, r²SCAN single point with density of states (20 atoms, 100 k-points, 486-point k-mesh for the density of states): 87 s on 16 vCPUs (AMD EPYC)."]}}